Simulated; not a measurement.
{"formula": "LaCu3Te3", "space_group": "R-3", "property": "dielectric response", "method": {"name": "r²SCAN perturbation theory for the field, and r²SCAN+rVV10 finite displacements for the vibrations, at 0 K", "program": "dft", "known_error": "In our tests against measurements, in r²SCAN, electronic permittivities over 5, in transition metals' compounds, were typically 16% too high (12 crystals), and static ones under 20 in those compounds were 13% off (10, mostly measured at room temperature)."}, "notes": ["In our tests on crystals that have gaps under 1.5 eV and no Pb or Bi, the electronic permittivity was up to 40% off.", "Our six compounds of Cu had electronic permittivities 15 to 38% too high.", "The indices and the reflectance, at normal incidence, hold well below the gap and above the vibrations, and the polarisability is by Clausius and Mossotti's relation. A single permittivity is a mean over directions, and the single index and the reflectance follow from the mean electronic permittivity. The principal indices are listed lowest first, and the birefringence is their spread.", "Tensors have x along a and y in the plane of a and b, and a Born tensor is that of the atom at its site's listed position, with a row for each direction of the field.", "The listed frequencies are harmonic, at Γ and transverse, with each degenerate set given once. Stability away from Γ wasn't calculated.", "The values leave out spin–orbit coupling.", "The remaining notes are on the crystal's structure and ground state.", "r²SCAN+rVV10 puts Cu's and Ag's filled d levels too high, so such a compound's gap is typically 0.6 to 1.1 eV too narrow, and can close.", "With spin–orbit coupling a gap in r²SCAN+rVV10 is usually too narrow, so it needn't be nearer the real one than the gap without."], "caution": "Some of these results are doubtful; see the notes after them.", "values": {"static_permittivity": 17.2, "electronic_permittivity": 11.7, "ionic_permittivity": 5.51, "refractive_index": 3.43, "principal_refractive_indices": [3.373, 3.373, 3.529], "birefringence": 0.156, "reflectance_below_the_gap": 0.3, "electronic_polarisability_Å3_per_formula_unit": 32.6, "static_permittivity_tensor": [[16.2, 0, 0], [0, 16.2, 0], [0, 0, 19.3]], "electronic_permittivity_tensor": [[11.4, 0, 0], [0, 11.4, 0], [0, 0, 12.5]], "born_charges_e": [{"site": "La", "mean": 4.52, "tensor": [[3.92, 0, 0], [0, 3.92, 0], [0, 0, 5.72]]}, {"site": "Cu", "mean": 0.78, "tensor": [[0.85, 0.09, 0.02], [0.06, 0.81, 0.05], [-0.04, 0.14, 0.69]]}, {"site": "Te", "mean": -2.29, "tensor": [[-2.45, -0.43, 0.2], [-0.41, -1.83, -0.42], [0.39, -0.69, -2.59]]}], "infrared_active_frequencies_cm-1": [50, 66, 76, 93, 104, 125, 134, 139, 146, 158, 163, 177], "permittivity_that_each_adds": [0.88, 0.11, 0.05, 0.06, 0.53, 0.0, 1.97, 0.47, 0.57, 0.02, 0.72, 0.13], "other_optical_frequencies_cm-1": [21, 54, 55, 69, 92, 94, 96, 103, 145, 150, 155, 159, 166, 172], "highest_polar_longitudinal_frequency_cm-1": 183}, "structure": {"cell": {"a": 7.476, "c": 21.628}, "sites": [["La", "6c", 0, 0, 0.166], ["Cu", "18f", 0.0087, 0.3623, 0.6241], ["Te", "18f", 0.0025, 0.3155, 0.4128]], "relaxed_in": "r²SCAN+rVV10", "starting_structure": "a calculated one from the Alexandria database"}, "ground_state": {"method": "r²SCAN+rVV10", "program": "dft", "energy_above_hull_meV_per_atom": 74, "magnetic_order": "none"}, "notes_on_the_results": {"notes": ["The least direct gap is only 1.31 eV in r²SCAN+rVV10, whose gaps are usually too narrow, so the electronic permittivity and the figures that grow with it may be too large. In our tests r²SCAN's ε∞ was 7% above measurement in GaAs, but 29% in Cu₂O, whose band edge has d states.", "Of the 5.51 that the ions add to the mean permittivity, 1.97 comes from the vibration at 134 cm⁻¹ (kinetic energy 46% La, 40% Te and 13% Cu), 0.88 from that at 50 cm⁻¹ (53% Cu and 39% Te) and 0.72 from that at 163 cm⁻¹ (58% Cu and 38% Te). The polar vibrations' mean frequency, weighted by what each adds and taken over inverse squares, is 93 cm⁻¹.", "The lowest optical vibration's kinetic energy is 54% Te and 45% Cu, and the highest one's 48% Te and 45% Cu.", "The structure's symmetry forbids piezoelectricity."]}, "run_times": {"this_property": ["r²SCAN+rVV10 finite-difference Γ-point phonons with their ground state (14 atoms, 81 k-points): 3.6 min on 16 vCPUs (Intel Xeon).", "r²SCAN DFPT permittivity and Born charges with their ground state (14 atoms, 81 k-points, 576-point k-mesh for the density and further k-points of its own for the field's response): 3.7 min on 16 vCPUs (Intel Xeon).", "Together these used 2.0 vCPU-hours."]}}